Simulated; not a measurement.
{"formula": "Ba2V2O7", "space_group": "P-1", "property": "relaxed structure and formation energy", "method": {"name": "r²SCAN", "program": "dft", "known_error": "On oxides and halides in our tests, it missed measured formation enthalpies by 0.07 eV per atom and volumes by 1% on average. Its competing phases and elements may have used any of our builds. Put on one zero, their energies agreed within 0.13 meV per atom in nine of ten, but about one magnetic run in fifty ended in another state."}, "notes": ["A learned potential took the relaxation's first steps, and DFT finished it. No distortion of lower symmetry was looked for, except any that an order of spins or orbitals brings, so the crystal may be unstable against one.", "The hull is built from a list of measured and predicted phases of these elements, in the same method. Most of those were relaxed by a learned potential and then loosely by DFT, which in a few left the potential's cell as it was.", "In our tests the cohesive energies of 22 transition metals missed by 0.4 eV per atom on average, and a compound carries its elements' errors in proportion.", "A label such as Ba1 counts that element's sites, in the structure's order.", "A crystal with this formula and space group has been made, but this one began from another, predicted structure, and needn't have the same arrangement of atoms.", "The formation energy is relative to bcc Ba, bcc V and O₂ molecules.", "In our tests on thirteen oxides of pentavalent V, the gap in r²SCAN was from 13% narrower than the measured one to 30% wider, and more often wider."], "values": {"formation_energy_eV_per_atom": -3.002, "energy_above_hull_meV_per_atom": 48, "cohesive_energy_eV_per_atom": 6.03, "band_gap_eV": 3.18, "gap_is_direct": false, "least_direct_gap_eV": 3.21, "density_g_per_cm3": 4.57, "volume_Å3_per_atom": 16.12, "magnetic_order": "none", "dimensions_of_bonding": 3, "is_polar": false, "nearest_neighbours_Å": {"V–O": 1.65, "Ba–O": 2.55}, "neighbours": {"Ba1": "8 O at 2.57 to 3.03 Å", "Ba2": "8 O (7 at 2.55 to 2.85 and 1 at 3.26 Å) [1 more O at 3.62 Å]", "V1": "5 O (2 at 1.65 to 1.67 and 3 at 1.88 to 2.04 Å, the nearest two 111° apart)", "V2": "4 O (1 at 1.69, 2 at 1.71 and 1 at 1.76 Å) [VO₄ tetrahedron, angles 105 to 113°]", "O1": "2 V at 1.88 and 1.89 Å (101° apart) and 2 Ba at 2.64 and 3.03 Å", "O2 and O6": "1 V at 1.71 Å and 3 Ba at 2.70 to 2.89 Å", "O3 and O4": "1 V at 1.65 to 1.69 Å and 2 Ba at 2.71 to 2.91 Å", "O5": "1 V at 1.67 Å and 2 Ba at 2.55 and 2.57 Å", "O7": "2 V at 1.76 and 2.04 Å (133° apart) and 2 Ba at 2.76 and 3.26 Å"}, "shortest_distances_of_other_pairs_Å": {"V–V": 2.92, "Ba–V": 3.49, "Ba–Ba": 3.92}, "lowest_mixture_of_other_formulas": [{"formula": "Ba3V4O13", "space_group": "C2/c", "share_of_atoms": 0.606, "formation_energy_eV_per_atom": -2.955, "structure_is_from": "the Materials Project"}, {"formula": "Ba3V2O8", "space_group": "R-3m", "share_of_atoms": 0.394, "formation_energy_eV_per_atom": -3.145, "structure_is_from": "the Materials Project"}], "energy_above_that_mixture_meV_per_atom": 28}, "structure": {"cell": {"a": 7.105, "b": 7.378, "c": 7.632, "alpha": 89.06, "beta": 63.13, "gamma": 84.05}, "sites": [["Ba", "2i", 0.1986, 0.4334, 0.2257], ["Ba", "2i", 0.2591, 0.8558, 0.8059], ["V", "2i", 0.2126, 0.947, 0.3433], ["V", "2i", 0.3324, 0.339, 0.7347], ["O", "2i", 0.0357, 0.8978, 0.6071], ["O", "2i", 0.1516, 0.2315, 0.9286], ["O", "2i", 0.2174, 0.4335, 0.5983], ["O", "2i", 0.2221, 0.7986, 0.1799], ["O", "2i", 0.3699, 0.1104, 0.2334], ["O", "2i", 0.3984, 0.5082, 0.8406], ["O", "2i", 0.4453, 0.8187, 0.4017]], "relaxed_in": "r²SCAN", "before_relaxation": {"source": "a guess, made by putting other elements into another crystal's structure, and relaxing or resizing it with learned potentials", "space_group": "P-1", "cell": {"a": 7.115, "b": 7.47, "c": 7.622, "alpha": 87.46, "beta": 63.5, "gamma": 83.36}, "sites": [["Ba", "2i", 0.198, 0.4335, 0.2291], ["Ba", "2i", 0.2577, 0.8549, 0.8113], ["V", "2i", 0.212, 0.9426, 0.3477], ["V", "2i", 0.3339, 0.3388, 0.7355], ["O", "2i", 0.0375, 0.9002, 0.6101], ["O", "2i", 0.1613, 0.224, 0.9295], ["O", "2i", 0.2124, 0.4347, 0.6011], ["O", "2i", 0.2195, 0.7998, 0.1818], ["O", "2i", 0.3648, 0.1117, 0.2473], ["O", "2i", 0.3963, 0.5069, 0.8434], ["O", "2i", 0.4397, 0.8087, 0.4067]]}}, "notes_on_the_results": {"notes": ["Through its 8 O, Ba1 shares edges with 5 Ba and 2 V, and corners with 1 Ba and 5 V. Through its 8 O, Ba2 shares edges with 5 Ba and 3 V, and corners with 1 Ba and 5 V. Through its 5 O, V1 shares edges with 3 Ba and 1 V, and corners with 4 Ba and 1 V (V–O–V 133°). Through its 4 O, V2 shares edges with 2 Ba, and corners with 6 Ba and 1 V (V–O–V 133°).", "The crystal lies 48 meV per atom above another structure of this formula, one from the Materials Project in space group P-1 too but with its atoms arranged differently. That structure has a formation energy of −3.049 eV per atom and 16.4 Å³ per atom, and is listed with 44 atoms in its primitive cell. On its own mesh of k-points, that structure's gap is 3.9 eV in r²SCAN.", "The relaxed crystal is itself among the listed phases.", "No moments survive from a start with parallel spins.", "The band gap is indirect, from a point near k = (0.26, 0.3, 0.39) to the zone-boundary point k = (0.5, 0.5, 0). The least direct gap lies at a point near k = (0.29, 0.36, 0.46). Here k is in the reciprocal axes of the conventional cell."]}, "run_times": {"relaxation_and_ground_state": ["The learned potential PET-OMat, first guess at the structure, which DFT may not use (22 atoms): 11 s on 4 vCPUs (Intel Xeon).", "r²SCAN single point, 2 runs (22 atoms): 11 s (36 k-points, spin-polarised) and 12 s (120 k-points) on 16 vCPUs (AMD EPYC).", "r²SCAN relaxation (22 atoms, 36 k-points, 9 steps): 13 s on 16 vCPUs (AMD EPYC).", "r²SCAN single point with band energies, 3 runs (22 atoms, 36 k-points): from 7 s (bands at 15 k-points) to 21 s (bands at 141 k-points) on 16 vCPUs (AMD EPYC), summing to 42 s.", "Together these used 22 vCPU-minutes."]}}